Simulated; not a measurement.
{"formula": "Cd3ZnO4", "space_group": "Pmn2_1", "property": "point defect", "of": {"defect": "N on O's site", "site": ["O", "4b", 0.233, 0.6771, 0.6003]}, "method": {"name": "r²SCAN supercell at one k-point, searched from several starting structures in PBEsol, relaxed in VASP, given its energies by single points in our DFT code, corrected for its size, and set against HSE06's band edges", "program": "VASP 6.6.1 for the supercells' structures, with our DFT code for their energies, our DFT code for the band edges and the permittivity, our DFT code for the search for higher spins, and pydefect 0.10.1 for the correction", "known_error": "Twenty-four acceptors' levels were 0.26 eV from measured ones on average, and mostly too deep; formation energies were 0.5 eV off for Schottky and Frenkel pairs, nearly all in halides, and a like calculation of neutral oxygen vacancies was 0.8 eV off. All those tests but the oxygen vacancies' had VASP's energies for the supercells, and not our DFT code's. For those energies the cells weren't relaxed again in our DFT code, which would usually change the energies only slightly."}, "notes": ["Charges from +3 to −1 were calculated, in a supercell of 64 atoms whose images lie 10.9 Å apart. There, at one mean-value k-point, away from Γ, VASP relaxed 21 defect structures with PBEsol, and then, with r²SCAN, the best at each charge that the defect held. A relaxation stops, often at its first step in the second functional, once it is predicted to gain under 4 meV more in the first or 8 meV in the second, and that gain is counted. One that runs out of steps may have up to 50 meV left. The size correction (after Kumagai and Oba) uses a static permittivity of 10.8 to 11.8 by axis, from our DFT code's perturbation theory with r²SCAN. That functional gives this crystal a direct gap of only 0.27 eV, so the permittivity is a rough one, from a coarse k-mesh that avoids the points of high symmetry. Of three sites it is on the one that is lowest at a charge of −1, by 0.06 and 0.14 eV in PBEsol. Its other charges were started only there, and on another site its levels may differ.", "The remaining notes are on the crystal's structure and ground state.", "The gap of an oxide of Zn, Cd, In or tetravalent Sn in r²SCAN is often half the real one."], "caution": "Some of these results are doubtful; see the notes after them.", "structure": {"cell": {"a": 7.052, "b": 6.117, "c": 5.57}, "sites": [["Cd", "2a", 0, 0.1581, 0], ["Cd", "4b", 0.2477, 0.3307, 0.498], ["Zn", "2a", 0, 0.8292, 0.4963], ["O", "2a", 0, 0.1361, 0.6028], ["O", "2a", 0, 0.8259, 0.1433], ["O", "4b", 0.233, 0.6771, 0.6003]], "relaxed_in": "r²SCAN", "starting_structure": "a calculated one from the Alexandria database"}, "values": {"host_band_gap_eV": 1.3, "stable_charges": null, "transition_levels": [{"charges": "+3/0", "above_valence_band_eV": null, "below_conduction_band_eV": null}], "formation_energy_with_fermi_level_at_valence_band_top_eV": {"+3": null, "+2": null, "0": 3.17, "-1": 4.51}, "formation_energy_with_fermi_level_in_mid_gap_eV": null, "growth_for_these_energies": {"favours_the_defect": "most", "chemical_potentials_from_elements_at_0_K_eV": {"N": -1.03, "O": -2.51}, "in_equilibrium_with": ["the phases into which the crystal would decompose, in its place", "elemental Cd", "N₂ gas at 1000 K and 1 bar", "solid CdO from the Materials Project"]}, "unpaired_electrons": {"+3": null, "0": 1}}, "ground_state": {"method": "r²SCAN", "program": "our DFT code", "energy_above_hull_meV_per_atom": 62, "magnetic_order": "none"}, "notes_on_the_results": {"notes": ["Aligned by the mean electrostatic potential, HSE06's valence-band top lies 0.73 eV below r²SCAN's, and its conduction-band bottom 0.31 eV above r²SCAN's, whose gap is 0.26 eV with the supercell's settings. Unless it is said below, a deep level stays put while those edges move, so its depth changes by that edge's shift.", "The formation energies and levels are from single points in our DFT code with r²SCAN, at the same k-point, on the structures that VASP relaxed: the perfect cell's and the defect's at charges of +3, +2, +1, 0 and −1. The elements' energies are our DFT code's too, as the chemical potentials are. The structures, the spins and the orbitals that decide which states count are VASP's. So are r²SCAN's own gap and band edges above.", "A charge between +3 and 0 may be stable too. No negative state was found to be stable in the gap (though the crossing (0/−1) lies only 0.04 eV inside the conduction band).", "At a charge of 0, with one unpaired electron and 61% of the atoms' spin on one N, it has 1 Zn at 1.95 Å and 3 Cd at 2.20 to 2.27 Å, where O had 1 Zn at 1.98 Å and 3 Cd at 2.21 Å. At a charge of +3, with two unpaired electrons and 83% of the atoms' spin on one N and one O, it has 1 O at 1.27 Å and 1 Zn at 2.13 Å, where O had 1 Zn at 1.98 Å and 3 Cd at 2.21 Å (of which 3 Cd are now 2.59 to 3.72 Å away), and lies 1.2 Å off the site, and one Zn atom has moved 0.9 Å off its site.", "These energies put the crystal 62 meV per atom above its competing phases of other formulas, so it is taken as level with them, which narrows the chemical potentials' range or fixes them.", "Where a closed shell's last filled and first empty orbitals lay close in energy and were at least partly localised, our DFT code relaxed it in r²SCAN both without spin and as a triplet. For the charge of +3, where they lay 0.17 eV apart, the triplet was then relaxed in VASP too, and there it lies 0.75 eV lower than the closed shell, and so takes its place. No state with opposed spins and no net moment was sought.", "This method gives each carrier all of its band edge's move from r²SCAN to HSE06, or none of it, though a carrier may really take a part. Carriers that several atoms near the defect share are given none, which may leave the calculated state too low at a charge of +1 and 0. Carriers in a wide orbital are given all of it, which raises the calculated state by 0.7 eV at a charge of +1, and may be too much. So the energy at a charge of +1 turns on that, and isn't settled. That leaves the list of stable charges unsettled.", "N₂ and O₂ are taken as no richer than at 1000 K and 1 bar, and all else is at 0 K. No growth is in equilibrium with so unstable a crystal. Its own atoms' chemical potentials are on average 0.06 eV higher than those that are used, and one element's may be many times that, which would shift the formation energies, but not the levels.", "By a count of its electrons this N is a single acceptor, with a closed shell at a charge of −1. That misses being stable by no more than this method can err, so it may well be stable. Each charge's spin was chosen at a k-point that splits degenerate levels, and in PBEsol unless another came close there or a triplet was run as above, so a higher one may be the true one. Only the nearest neighbours are listed, so longer bonds may be left out.", "With two or more holes, this defect may have a lower structure than the search found, since the atoms around it can then bond or move in more ways than were tried. So the values that this is likeliest to change aren't given, and the others are for the structures that were found."]}, "run_times": {"this_property": ["Our DFT code, r²SCAN single point (16 atoms, 48 k-points): 9 s on 4 vCPUs (AMD EPYC 9R45).", "Our DFT code, HSE06 single point (16 atoms, 64 k-points): 3.6 min on 16 vCPUs (AMD EPYC 7R43).", "Our DFT code, r²SCAN single point with band energies (16 atoms, 72 k-points, bands at 4 k-points): 23 s on 4 vCPUs (Intel Xeon 6975P-C).", "Our DFT code, r²SCAN DFPT permittivity and Born charges with their ground state (16 atoms, 36 k-points): 8.4 min on 4 vCPUs (AMD EPYC 9R45).", "Our DFT code, r²SCAN DFPT Γ-point phonons with their ground state (16 atoms, 36 k-points): 23 min on 16 vCPUs (AMD EPYC).", "pydefect, finite-size charge corrections, 25 runs: 2 to 4 s each on 4 vCPUs, summing to 55 s.", "Our DFT code, r²SCAN relaxation of a supercell's atoms, to compare its spins, 2 runs (64 atoms, 1 k-point): 3.4 min (5 steps) and 3.6 min (spin-polarised, 4 steps) on 4 vCPUs (Intel Xeon).", "Our DFT code, r²SCAN single point, 6 runs (64 atoms, 1 k-point): from 42 s to 2.2 min (both of those: spin-polarised, charged cell) on 4 vCPUs (Intel Xeon), summing to 8.1 min.", "Its runs, timed or not, include those on the perfect crystal, and any on an element, but not those behind its hull of competing phases."]}}